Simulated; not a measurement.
{"property": "XPS core-level shifts at a defect", "host": "zinc-blende GaAs", "formula": "GaAs", "space_group": "F-43m", "defect": "S on a site of As next to Zn on a site of Ga", "symbol": "S_As–Zn_Ga(0)", "charge": 0, "series": ["Core-level shifts of S in zinc-blende GaAs", "Core-level shifts of Zn in zinc-blende GaAs", "Core-level shifts of the host's atoms around a guest on a site of As next to Zn on a site of Ga in zinc-blende GaAs"], "method": "Every value is calculated by DFT, and not measured, in the plane-wave PAW program VASP 6.6.1. The cell has 216 sites, on a lattice from r²SCAN in our DFT code, with one mean-value k-point, a cutoff of 410 eV, a finer grid for the density than usual and the PAW files As_GW, Ga_GW, S_GW and Zn. The start is the lowest state of this charge in an earlier search of many sites, shapes and spins, in r²SCAN and HSE06. Its relaxation is in the meta-GGA r²SCAN, as a closed shell. That state's bonds, charges and core levels are used to choose at most three atoms, within 5.5 Å of the defect. On that structure, r²SCAN, the screened hybrid HSE06 and the GGA PBEsol give each one's binding energy as the difference of two total energies (ΔSCF), without and with a whole core hole. Its electron leaves the cell, the valence electrons relax, and the atoms and the other core electrons are held. The hole has no spin, and there is no spin–orbit coupling. Such an energy holds a constant of the PAW file, so only its shift is given, from a reference in the same supercell. Our own code aligns each cell with the perfect one by its far atoms' core levels, and takes out the potential of a charged defect's images, as Kumagai and Oba's point charges (Phys. Rev. B 89, 195205) in the crystal's calculated static permittivity. Bader charges are from critic2, with the smooth valence density summed in the whole density's basins, so they can differ from all-electron ones. The warm-ups start from neutral atoms' density, which in a charged cell draws a harmless warning from VASP's mixer (BRMIX).", "definitions": "A positive shift is to a higher binding energy. It's that between two peaks of one sample, with one Fermi level, in the limit of few defects. A defect that moves the Fermi level also moves all the peaks together, which isn't counted. A charged defect's own potential is counted, with no screening by free carriers or by a nearby defect of the other sign. The initial-state part is from the Kohn–Sham core level in the ground state, and the screening part is the rest, which is negative where the electrons screen the hole better than at the reference. The final state is the one that an SCF with a closed shell reached, and there are no satellites, widths or intensities. Few atoms lie beside a dilute defect, so a shift doesn't show that its peak could be seen. A small v is a vacancy.", "lab_check": "This method missed its lab check, whose mark was a mean miss of 25%. On 36 shifts of a host's atom with one or two known bonds changed, r²SCAN's mean miss was 0.63 eV, or 56% of the measured shifts' mean size (59% in HSE06 and 52% in PBEsol). Of the 34 that were measured at 0.3 eV or more, it gave 33 the right sign and 1 almost no shift, but it gave the smaller shift of Si–H in silicon the wrong sign. All are lines of O, C, Si, Ge or As, so no metal's line was checked, and none was measured at a lone defect in a bulk crystal. They are of the same bond at a surface, at an interface or in a film, where its strain, screening and charge differ. Our shift was too large in 13 of the 14 where our defect was charged (mostly O–H), and too small in 15 of the 22 where it was neutral. On 6 shifts between two forms of a guest, mostly in heavily doped or implanted samples, r²SCAN's mean miss was 2.55 eV (89%), with every sign right. Most of that miss is from two shifts in SiO₂ between forms of opposite charge, which it made about 2.5 times too large.", "known_error": "In our tests in r²SCAN, a cell about twice as large moved 35 shifts at 16 charged defects by a mean 0.02 eV (1.5% of their mean size) and at most 0.08, and 12 shifts at 6 neutral ones by a mean 0.04 eV (6%) and at most 0.15, at a deep defect in silicon. A cutoff of 600 eV with harder PAW files for the light elements moved 20 shifts by a mean 0.01 eV (0.7%). Like atoms' core levels in the perfect cells differ by up to 0.04 eV, and mostly by under 0.01, so a shift of under 0.1 eV means little. Searching 61 defects again, with three times the random moves, found a lower state at 7 of their 183 stable charges (4%).", "notes": ["With one k-point, atoms that should be alike beside a deep defect in silicon can differ in their places and shifts, and the most shifted of them is the one given. This host's narrow gap probably gives it the same error.", "In our tests on a few gas molecules, the frozen core of this PAW file for S made S 2p shifts about 6% larger than all-electron ΔSCF's in PySCF.", "This PAW file for As freezes the shallow 3d shell that holds the hole, which can put its shifts off, above all beside O or F. "], "lines": [{"line": "S 2p", "atom": "S1", "which": "the defect's own S", "neighbours_in_r²SCAN": "3 Ga at 2.44 Å and 1 Zn at 2.50 Å", "Bader_charge_in_r²SCAN_e": -0.88, "against": "the line of S_As(+1) in the same crystal", "shift_eV": {"r²SCAN": -0.37, "HSE06": -0.39, "PBEsol": -0.34}, "agreement_between_methods": "The three methods agree on the sign. They span 0.05 eV, or 14% of their mean size.", "parts_in_r²SCAN_eV": {"initial_state": -0.44, "screening": 0.07}, "alignment_and_images_included_in_r²SCAN_eV": -0.19, "reference_sites_in_r²SCAN": [{"neighbours": "4 Ga at 2.48 to 2.49 Å", "Bader_charge_e": -0.87}]}, {"line": "Zn 2p", "atom": "Zn2", "which": "the defect's own Zn", "neighbours_in_r²SCAN": "3 As at 2.43 Å and 1 S at 2.50 Å", "Bader_charge_in_r²SCAN_e": 0.63, "against": "the line of Zn_Ga(-1) in the same crystal", "shift_eV": {"r²SCAN": 0.55, "HSE06": 0.56, "PBEsol": 0.48}, "agreement_between_methods": "The three methods agree on the sign. They span 0.08 eV, or 15% of their mean size.", "parts_in_r²SCAN_eV": {"initial_state": 0.38, "screening": 0.17}, "alignment_and_images_included_in_r²SCAN_eV": 0.17, "reference_sites_in_r²SCAN": [{"neighbours": "4 As at 2.44 Å", "Bader_charge_e": 0.55}]}, {"line": "As 3d", "atom": "As4", "which": "the As whose bonds the defect changes most, or one of several such, which is on or near a site of its own, 2.4 Å from the nearest part of the defect", "neighbours_in_r²SCAN": "1 Zn at 2.43 Å and 3 Ga at 2.43 to 2.44 Å", "Bader_charge_in_r²SCAN_e": -0.68, "against": "the line of As in the perfect crystal", "shift_eV": {"r²SCAN": -0.27, "HSE06": -0.28, "PBEsol": -0.23}, "agreement_between_methods": "The three methods agree on the sign. They span 0.05 eV, or 19% of their mean size.", "parts_in_r²SCAN_eV": {"initial_state": -0.3, "screening": 0.03}, "alignment_and_images_included_in_r²SCAN_eV": -0.02, "reference_sites_in_r²SCAN": [{"neighbours": "4 Ga at 2.45 Å", "Bader_charge_e": -0.67}]}], "structure_in_r²SCAN": {"shape": "One S lies on a 4-fold site of As, with 3 Ga at 2.44 Å and 1 Zn at 2.50 Å. One Zn lies on a 4-fold site of Ga, with 3 As at 2.43 Å and 1 S at 2.50 Å. Those two atoms are 2.50 Å apart.", "largest_force_eV_per_Å": 0.03, "triplet_above_the_closed_shell_at_this_structure_and_k_point_eV": 1.54, "nearest_and_most_shifted_atoms": {"columns": "atom, x, y and z (Å from the defect's middle), Bader charge (e), and initial-state shift (eV; As 3d, Ga 2p, S 2p and Zn 2p) from its own site in the perfect crystal, or for one of the defect's own atoms from its reference. The initial-state shifts of Ga are rough here, with the d shell frozen, which has moved them by up to 0.6 eV, or more than their size", "rows": ["S1 0.723 0.722 0.723 -0.88 -0.44", "Zn2 -0.723 -0.722 -0.723 +0.63 +0.38", "As3 -2.125 -2.122 0.688 -0.68 -0.30", "As4 0.688 -2.122 -2.125 -0.68 -0.30", "As5 -2.124 0.689 -2.125 -0.68 -0.30", "Ga6 2.113 -0.726 2.112 +0.76 +0.46", "Ga7 2.111 2.113 -0.727 +0.76 +0.46", "Ga8 -0.727 2.114 2.111 +0.76 +0.46", "As9 3.517 0.699 3.517 -0.67 +0.09", "As10 3.516 3.517 0.698 -0.67 +0.10", "As11 0.698 3.517 3.516 -0.67 +0.10", "As12 0.666 -2.136 3.497 -0.67 +0.07", "As13 3.497 -2.136 0.666 -0.67 +0.07", "As14 -2.137 0.667 3.497 -0.66 +0.07", "As15 3.497 0.668 -2.137 -0.66 +0.07", "As16 0.666 3.499 -2.138 -0.67 +0.07", "Ga17 -3.568 2.088 -0.765 +0.67 -0.10", "Ga18 -0.765 2.088 -3.568 +0.67 -0.10"]}, "references": {"S_As(+1)": "One S lies on a 4-fold site of As, with 4 Ga at 2.48 to 2.49 Å.", "Zn_Ga(-1)": "One Zn lies on a 4-fold site of Ga, with 4 As at 2.44 Å."}, "primitive_cell_Å": ["2.8340 -2.8341 0.0000", "-2.8340 0.0000 -2.8340", "2.8340 2.8341 0.0000"], "supercell_matrix": [[3, 6, 3], [3, 0, 3], [3, 0, -3]], "nearest_image_Å": 17}, "run_times": ["r²SCAN relaxation in VASP, with core levels and a triplet's single point, 3 runs (216 atoms): 802 to 1,499 s each on 16 vCPUs (AMD EPYC, Intel Xeon).", "r²SCAN relaxation of the perfect cell in VASP, with core levels (216 atoms): 655 s on 16 vCPUs (AMD EPYC).", "r²SCAN single point in VASP, and its Bader charges in critic2, 4 runs (216 atoms): 970 to 1,185 s each on 16 vCPUs (AMD EPYC).", "r²SCAN single points without a core hole and with each, in VASP, from a semilocal warm-up, 4 runs (216 atoms): 796 to 2,254 s each on 16 vCPUs (AMD EPYC, Intel Xeon).", "HSE06 single point without a core hole, in VASP, from a semilocal warm-up, 4 runs (216 atoms): 1,531 to 2,607 s each on 16 vCPUs (AMD EPYC, Intel Xeon).", "HSE06 single point with a core hole, in VASP, from a semilocal warm-up, 6 runs (216 atoms): 1,551 to 2,770 s each on 16 vCPUs (AMD EPYC, Intel Xeon).", "PBEsol single points without a core hole and with each, in VASP, from a semilocal warm-up, 4 runs (216 atoms): 403 to 800 s each on 16 vCPUs (AMD EPYC, Intel Xeon).", "PBEsol single point without a core hole, in VASP, from a semilocal warm-up (216 atoms): 140 s on 16 vCPUs (Intel Xeon)."]}